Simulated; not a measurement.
{"formula": "RuTeSe", "space_group": "P2_1/c", "property": "refractive index and optical absorption", "method": {"name": "r²SCAN by independent particles, moved to HSE06's gap, without excitons, local fields, phonons or spin–orbit coupling", "program": "dft", "known_error": "In our tests on 54 crystals with direct gaps over 1.2 eV, it missed the refractive index measured below the gap by 3% on average, while Abbe numbers were about a quarter too high, and absorption near the edge was often only half the measured."}, "notes": ["If p, d or f levels of Te form a band edge, spin–orbit coupling mixes them, which can brighten a weak or forbidden transition, though not one that parity forbids, and can shrink the spread between polarisations.", "The onsets share the error of HSE06's gap. In our tests on 13 compounds of Ru, Rh or Os without moments, to which it gave under 2.3 eV, HSE06's gap was always wider than the measured one, by 0.35 eV on average.", "Coordinates of k are in the reciprocal axes of the conventional cell."], "caution": "Some of these results are doubtful; see the notes after them.", "values": {"refractive_index_at_long_wavelengths": 3.82, "electronic_permittivity": 14.6, "refractive_index_at_589_nm": 5.06, "refractive_index_at_589_nm_by_polarisation": {"at 46° from a": 4.57, "along b": 5.12, "at 31° from c": 5.46}, "birefringence_at_long_wavelengths": 0.346, "birefringence_at_589_nm": 0.897, "abbe_number": null, "onset_of_direct_absorption_at_1_per_μm_eV": 1.92, "onset_above_band_gap_eV": 0.65, "onset_of_direct_absorption_at_10_per_μm_eV": 2.1, "direct_absorption_at_589_nm_per_μm": 10, "efficiency_of_an_ideal_solar_cell_0.5_μm_thick_by_direct_absorption_percent": 15.1}, "structure": {"cell": {"a": 6.434, "b": 6.222, "c": 6.444, "beta": 105.36}, "sites": [["Ru", "4e", 0.2413, 0.0063, 0.2459], ["Te", "4e", 0.3533, 0.6285, 0.1435], ["Se", "4e", 0.14, 0.1292, 0.8572]], "relaxed_in": "r²SCAN", "starting_structure": "a calculated one from the Alexandria database"}, "ground_state": {"method": "r²SCAN", "program": "dft", "energy_above_hull_meV_per_atom": 22, "magnetic_order": "none"}, "notes_on_the_results": {"notes": ["Every transition is moved up by 0.69 eV, which makes the least direct gap 1.76 eV, as in HSE06. The band gap in HSE06 is 1.27 eV, and without phonons nothing is absorbed between the two.", "The transition across r²SCAN's least direct gap, at a point near k = (0.3, 0.23, −0.32), is forbidden or nearly so: its Kane energy 2|p|²/m is under 0.01 eV. The first transition at that point whose mean Kane energy is 1 eV or more lies 1.51 eV higher.", "Some polarisation reaches 1 per μm at 1.88 eV, and at 1.98 eV all of them do, a spread of 0.10 eV. The first polarisation lies nearly perpendicular to the bc plane and the last along b, 90° apart.", "Up to 9 eV, the mean ε₂, smoothed by 0.1 eV, has peaks of 22 at 3.2 eV and 6.0 at 8.3 eV.", "Light of 589 nm lies above the direct gap, so the index there is the real part of a complex one, which we haven't tested and which can change fast with the wavelength. The mean index rises by 0.0605 from 656 to 486 nm, for an Abbe number of 67.2, which doesn't count, since the crystal absorbs at or near those wavelengths.", "Sunlight (AM1.5G) offers 36.7 mA/cm² above the band gap of 1.27 eV, of which a film 500 nm thick on a mirror, with no reflection at its front, absorbs 17.2 by direct transitions. With only the radiative loss of a perfect absorber with that gap, a film's efficiency would be 15.1%. With so indirect a gap a real film also absorbs with a phonon's help, as silicon does, and could be far more efficient.", "The remaining notes are on the crystal's structure and ground state.", "Another structure of this formula, one from the Materials Project in space group P2_13, lies 6 meV per atom below the crystal.", "Without spin–orbit coupling, a narrow gap in r²SCAN of a compound of Sb, Te, Hg or Tl can be too wide as well as too narrow."]}, "run_times": {"this_property": ["HSE06 single point with band energies (12 atoms, 72 k-points, bands at 10 k-points): 41 s on 16 vCPUs (AMD EPYC).", "r²SCAN single point with independent-particle optics (12 atoms, 150 k-points, 75-point k-mesh for the optics, 164 bands, k·p interpolation between the k-points): 2.0 min on 4 vCPUs (AMD EPYC).", "r²SCAN single point with independent-particle optics (12 atoms, 150 k-points, 1 k-point for the optics, 38 empty bands): 47 s on 4 vCPUs (AMD EPYC).", "Together these used 22 vCPU-minutes."]}}